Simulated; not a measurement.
{"material": "amorphous La₄₀Al₃₈Ge₂₂ oxide", "family": "optical oxide films and glasses", "design": {"base": "Ge", "second": "La", "second_percent": 40, "third": "Al", "third_percent": 38, "fourth": null, "fourth_percent": 0}, "nominal_atomic_percent": {"Al": 14.56, "Ge": 8.43, "La": 15.33, "O": 61.69}, "method": "One cell of this glass, which learned potentials quenched from the melt and DFT then relaxed. One cell's values scatter about the glass's. Springs kept the hot anions from pairing. So fast a quench leaves more disorder than a real glass has, and the composition may really crystallise or unmix. VASP then calculated the cells in r²SCAN+rVV10 at one k-point, without spin. A cell counts as relaxed if no force is over 0.15 eV/Å. A learned potential proposes how the ions follow a strain or a field, and directions in which it slides are pinned. That can leave one cell's modulus a fifth too high. The moduli are Voigt's averages, an upper bound. Neighbours are counted within 1.32 times the cation's usual distance to its three nearest anions, and their means are over the cations. The mean bond length averages each kind of bond's median. The formation energy is from the elements' crystals and molecules, whose runs had their own cutoff and k-meshes, with no correction. The electrons' responses are plain r²SCAN's. The spectrum is of independent electrons on a finer mesh, with the empty bands raised by HSE06's shift. Tauc's line is fitted where α is 30,000 to 200,000 per cm, and no gap is given where it ends well below the cells' lowest transitions. The index is at 633 nm, from ε∞ in a finite field, with that spectrum's dispersion.", "check_against_measurements": {"summary": "Against measurements on dense films and bulk glasses of oxides and oxynitrides, this method's mean error, and its root-mean-square error in a change, were: density 1% low and 5% (45 cases); Young's modulus 18% low and 21% (29 cases); index 1% high and 3% (34 cases); dielectric constant κ 3% low and 37% (76 cases); Tauc gap 13% low and 23% (31 cases, and 1 with no value). Over amorphous materials of all sorts, they were 1% high and 2% for 50 bond lengths, and 1% high and 13% for 53 coordination numbers. No formation energy or thermal conductivity was compared.", "properties": {"density": {"bar": "met", "least_change_taken_as_resolved": "12%"}, "Young's modulus": {"bar": "missed, with an error in a change of 21% (23% among films), against a bar of 11% and 64% for predicting no change", "least_change_taken_as_resolved": "26%"}, "refractive index": {"bar": "missed, with an error in a change of 4.1% among films, against a bar of 3.5% and 19% for predicting no change", "least_change_taken_as_resolved": "7%"}, "dielectric constant κ": {"bar": "missed, with an error in a change of 37% (45% among films), against a bar of 15% and 90% for predicting no change", "least_change_taken_as_resolved": "57%"}, "Tauc gap": {"bar": "missed, with an error in a change of 23%, against a bar of 9% and 39% for predicting no change", "least_change_taken_as_resolved": "26%"}, "mean bond length": {"bar": "missed, with an error in a change of 2.7% among films, against a bar of 2% and 22% for predicting no change", "least_change_taken_as_resolved": "4%"}, "mean coordination number": {"bar": "missed, with an error in a change of 13% (15% among films), against a bar of 10% and 69% for predicting no change", "least_change_taken_as_resolved": "17%"}}}, "atoms_in_the_cell": {"Al": 14, "Ge": 8, "La": 16, "O": 61}, "density_g_per_cm3": 4.997, "youngs_modulus_gpa": 88.523, "mean_coordination": 5.632, "mean_bond_length_angstrom": 2.198, "formation_energy_ev_per_atom": -3.147, "bulk_modulus_gpa": 86.015, "shear_modulus_gpa": 33.318, "failures": [], "structure_from_the_learned_potential": {"cubic_cell_side_angstrom": 11.152, "positions_angstrom": {"Al": [[6.177, 9.76, 8.164], [4.001, 9.955, 6.509], [9.471, 8.951, 0.937], [7.222, 7.784, 6.033], [6.282, 6.171, 3.57], [2.059, 10.794, 1.244], [5.309, 5.476, 6.155], [2.169, 2.997, 5.522], [1.097, 3.645, 8.323], [4.683, 7.478, 8.447], [5.204, 3.624, 1.253], [1.103, 7.995, 0.431], [0.138, 5.401, 1.184], [11.028, 6.364, 9.351]], "Ge": [[2.824, 8.82, 3.591], [3.744, 1.258, 10.957], [10.139, 0.234, 2.312], [6.213, 4.677, 9.592], [10.393, 2.032, 6.436], [6.873, 8.752, 2.733], [8.093, 2.457, 1.203], [5.992, 3.385, 4.328]], "La": [[4.448, 1.907, 7.426], [6.968, 11.015, 10.853], [2.013, 6.757, 6.572], [8.256, 6.013, 0.325], [4.709, 0.599, 3.458], [2.122, 9.623, 9.07], [3.073, 4.944, 10.234], [9.714, 9.155, 8.357], [10.99, 1.474, 10.383], [8.915, 4.971, 7.055], [2.859, 5.344, 2.979], [1.049, 10.667, 5.529], [4.616, 7.817, 0.41], [8.089, 0.062, 5.242], [10.22, 7.756, 3.95], [9.993, 4.021, 3.579]], "O": [[0.506, 0.612, 1.499], [4.819, 5.881, 4.495], [4.921, 3.745, 8.923], [4.211, 6.057, 7.339], [3.256, 7.252, 9.632], [6.664, 10.231, 3.748], [5.49, 3.72, 6.0], [0.506, 7.906, 9.916], [3.801, 9.715, 4.795], [6.465, 6.957, 1.989], [6.102, 9.5, 1.306], [5.709, 6.386, 9.71], [2.17, 0.541, 10.617], [7.653, 10.471, 8.707], [2.359, 9.218, 0.432], [9.109, 1.667, 2.596], [9.234, 10.688, 0.96], [4.936, 0.878, 9.756], [10.047, 6.116, 2.238], [6.4, 2.018, 1.476], [0.782, 4.165, 2.237], [1.059, 5.413, 8.381], [9.806, 6.757, 8.19], [4.26, 5.249, 1.116], [10.189, 10.608, 3.875], [0.719, 8.93, 6.981], [6.49, 1.73, 4.529], [11.069, 8.634, 1.528], [7.862, 4.696, 9.108], [11.123, 10.715, 9.335], [8.753, 8.264, 10.692], [6.997, 6.037, 6.297], [10.046, 5.798, 5.12], [3.538, 8.512, 7.342], [10.525, 5.437, 10.746], [8.826, 3.986, 1.475], [1.566, 7.893, 4.397], [1.61, 6.381, 0.918], [7.143, 4.601, 3.742], [8.589, 8.882, 6.017], [3.735, 7.749, 2.636], [8.584, 8.542, 2.414], [4.761, 3.382, 3.033], [10.671, 2.952, 7.914], [2.061, 4.682, 5.088], [10.162, 0.318, 6.636], [2.359, 3.052, 7.29], [8.54, 1.746, 10.833], [6.876, 7.685, 4.288], [6.484, 4.25, 0.158], [0.588, 2.151, 5.282], [5.506, 10.812, 6.876], [3.393, 1.823, 5.047], [6.15, 8.215, 7.336], [3.772, 0.341, 1.34], [2.793, 11.089, 7.141], [2.1, 10.308, 3.008], [3.855, 2.892, 0.345], [5.173, 9.16, 9.49], [9.008, 2.738, 5.675], [1.425, 3.209, 9.948]]}}, "structure_relaxed_by_dft": {"cubic_cell_side_angstrom": 11.137, "positions_angstrom": {"Al": [[6.197, 9.739, 8.156], [4.012, 9.936, 6.526], [9.446, 8.924, 0.965], [7.185, 7.77, 6.006], [6.266, 6.149, 3.533], [2.052, 10.773, 1.247], [5.278, 5.453, 6.144], [2.148, 3.006, 5.509], [1.086, 3.642, 8.314], [4.68, 7.46, 8.436], [5.182, 3.617, 1.274], [1.104, 7.997, 0.419], [0.135, 5.411, 1.204], [11.01, 6.364, 9.343]], "Ge": [[2.836, 8.777, 3.582], [3.741, 1.262, 10.954], [10.146, 0.225, 2.302], [6.183, 4.65, 9.584], [10.338, 2.046, 6.441], [6.854, 8.737, 2.74], [8.076, 2.45, 1.236], [5.983, 3.377, 4.33]], "La": [[4.425, 1.89, 7.441], [6.983, 11.012, 10.832], [1.99, 6.75, 6.553], [8.243, 5.987, 0.296], [4.689, 0.6, 3.457], [2.143, 9.632, 9.067], [3.046, 4.943, 10.246], [9.739, 9.163, 8.261], [10.983, 1.475, 10.359], [8.89, 4.979, 7.054], [2.843, 5.392, 2.991], [1.141, 10.801, 5.489], [4.651, 7.825, 0.394], [8.1, 0.062, 5.151], [10.247, 7.761, 3.979], [9.991, 4.021, 3.595]], "O": [[0.528, 0.631, 1.502], [4.813, 5.83, 4.471], [4.87, 3.735, 8.917], [4.188, 6.054, 7.325], [3.253, 7.243, 9.632], [6.59, 10.212, 3.759], [5.453, 3.695, 6.002], [0.513, 7.91, 9.879], [3.706, 9.722, 4.83], [6.508, 6.943, 1.96], [6.138, 9.502, 1.283], [5.719, 6.374, 9.685], [2.17, 0.536, 10.601], [7.681, 10.439, 8.697], [2.368, 9.208, 0.428], [9.081, 1.632, 2.632], [9.242, 10.668, 0.946], [4.937, 0.881, 9.748], [10.031, 6.132, 2.252], [6.376, 2.009, 1.495], [0.786, 4.177, 2.253], [1.039, 5.407, 8.362], [9.778, 6.76, 8.193], [4.261, 5.255, 1.131], [10.235, 10.595, 3.874], [0.724, 8.941, 6.802], [6.472, 1.715, 4.547], [11.062, 8.634, 1.523], [7.829, 4.622, 9.074], [11.136, 10.715, 9.269], [8.726, 8.214, 10.72], [6.968, 6.02, 6.277], [10.068, 5.792, 5.141], [3.528, 8.499, 7.352], [10.529, 5.431, 10.741], [8.831, 3.976, 1.495], [1.645, 7.667, 4.265], [1.607, 6.388, 0.92], [7.138, 4.583, 3.722], [8.568, 8.854, 5.97], [3.867, 7.806, 2.638], [8.59, 8.597, 2.484], [4.737, 3.36, 3.044], [10.643, 2.947, 7.927], [2.078, 4.693, 5.096], [10.135, 0.326, 6.6], [2.328, 3.026, 7.276], [8.551, 1.749, 10.848], [6.798, 7.671, 4.281], [6.461, 4.228, 0.167], [0.535, 2.217, 5.269], [5.518, 10.796, 6.876], [3.287, 1.751, 5.028], [6.135, 8.198, 7.327], [3.757, 0.339, 1.352], [2.829, 11.087, 7.187], [2.061, 10.248, 3.002], [3.834, 2.897, 0.36], [5.178, 9.149, 9.477], [8.956, 2.774, 5.685], [1.421, 3.204, 9.939]]}}, "run_times": ["melt and quench on the learned potential PET-MAD-S 1.6 (with VASP's single points, to correct its pressure), 6 runs (99 to 102 atoms): 7,802 to 11,258 s each on 4 vCPUs (AMD EPYC).", "r²SCAN+rVV10 relaxation in VASP, 6 runs (99 to 102 atoms): 672 to 7,399 s each on 16 vCPUs (AMD EPYC).", "r²SCAN response to a field in VASP, 4 runs (99 to 102 atoms): 1,150 to 3,312 s each on 16 vCPUs (AMD EPYC, Intel Xeon).", "r²SCAN+rVV10 force constants in VASP, 4 runs (99 to 102 atoms): 1,756 to 2,654 s each on 16 vCPUs (AMD EPYC).", "r²SCAN+rVV10 elastic constants in VASP, 6 runs (99 to 102 atoms): 2,235 to 8,581 s each on 16 vCPUs (AMD EPYC, Intel Xeon).", "HSE06 levels in VASP, 4 runs (99 to 102 atoms): 271 to 465 s each on 16 vCPUs (AMD EPYC, Intel Xeon).", "r²SCAN optical spectrum in VASP, 4 runs (99 to 102 atoms): 758 to 1,838 s each on 16 vCPUs (AMD EPYC, Intel Xeon)."]}